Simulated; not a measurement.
{"conductor": "Co (hcp)", "space_group": "P6_3/mmc (194)", "shape": "a free-standing wire along [2-1-10]", "atoms_in_the_bare_cut's_repeat": "Co14", "nominal_diameter_nm_at_PBEsol's_lattice": 0.87, "series": ["The wires of Co (hcp) along [2-1-10]", "Conductors' bare wires of about 0.8 nm in diameter"], "about": "The ballistic conductance counts the channels that are open along the current, with the atoms at rest. It's the most that this perfect periodic structure could pass, with ideal contacts, and isn't a resistivity: a real line conducts far less once it's longer than a mean free path, and roughness can scatter its surface's states most.", "method": "Plane-wave PAW DFT in VASP, in PBEsol, r²SCAN and RPBE, at 450 eV, with the datasets Co, about 11 Å of vacuum and no dipole correction. The structure is PBEsol's, and in r²SCAN and RPBE it's scaled evenly to that method's own bulk volume, without being relaxed again. The self-consistent run, which gives the work function, has a Gaussian smearing of 0.06 eV, and k-points that span 60 Å or more. In its fixed potential we took the bands and their slopes at 78 k-points in PBEsol, on a mesh that is 3 times as fine near the Fermi level. Our own script then continued each level linearly across its cell of that mesh, found the chemical potential at 300 K, and averaged the number of open channels over the electrons' energies. The bulk's values are calculated likewise, along the same direction. The nominal diameter and cross-section are those of a cylinder that holds the conductor's atoms at the bulk's mean volume for an atom. The excess energy is at 0 K, over as much of the bulk crystal as its atoms make. 1 fΩ m² is 10⁻¹⁵ Ω m², and one quantum is 77.5 µS.", "structure_found_by": "Of the round cuts of about this diameter through the crystal, we took the one that breaks the fewest bonds for its girth, by a count of bonds and not by DFT. It keeps PBEsol's bulk lattice along its axis, in the shortest repeat. PBEsol relaxed all its atoms, both as cut and from a shaken start with no symmetry. The shaken one ended no lower, to within 6 meV, so PBEsol then relaxed the other. Longer repeats and other packings weren't searched, so it needn't be the lowest form, and a real wire might reconstruct or break up. PBEsol's relaxation has 0.1 eV of smearing, and k-points that span 40 Å or more. With those it also tried a start with parallel moments and one with mixed signs. As in the bulk, it was relaxed with moments, and the lowest state was kept. The other methods start from its moments. Each method's final run also started from larger moments, whose state is taken, with no further relaxation, if it's over 3 meV lower. PBEsol was also searched again with its final run's settings, from parallel and mixed moments, and the lowest settled state is taken if it's over 3 meV lower, in that method alone and with no further relaxation. Another magnetic order may be lower still.", "tests": "Our sums gave free electrons' exact conductance within 1% in one, two and three dimensions, but they can miscount at a node or a small gap, usually upwards, unless the mesh there is very fine. Several metals' bulk conductances are within about 1% of those that a second code, our DFT code, gave by another method, and CoSi's and CuAl2's within 3%. A finer mesh moved most tested bulks' by at most about 1%. In six wires, of Cu, Ru, Mo, NiAl, CoSi and NbAs, a cutoff of 600 eV, 5 Å more vacuum or denser k-points in the self-consistent run moved r²SCAN's conductance by at most 1.3%, its excess energy by 0.2% and its work function by 0.09 eV (2%). Two other settings matter more. ", "lab_check": "The conductance hasn't been checked against measurements. The work functions missed our check, on 24 clean faces of ten elements, in films of 1.5 nm or more, against Derry, Kern and Worth's recommended values (as arXiv:1902.07811 quotes them). On average r²SCAN's were 0.28 eV (5.9%) off, PBEsol's 0.20 eV (4.2%) and RPBE's 0.41 eV (8.7%), mostly too low, where our mark was 5%. Their changes between faces were 38 to 43% off, against a mark of 35%, though about 89% had the right sign.", "results": {"PBEsol": {"ballistic_conductance_along": {"[2-1-10]": {"in_quanta_of_2e2_over_h": 10.8, "per_area_of_the_cross_section_per_fOhm_m2": 1.42, "the_bulk's_per_fOhm_m2": 1.12, "over_the_bulk's": 1.28, "quanta_with_the_chemical_potential_shifted_by_eV": {"-0.2": 10.8, "-0.1": 10.6, "+0.1": 10.8, "+0.2": 10.7}, "percent_in_the_up_spin": 42, "conductivity_over_the_bulk's_if_all_states_had_one_lifetime": 1.28}}, "density_of_states_at_the_chemical_potential_per_eV_and_atom_of_the_conductor": 1.12, "the_bulk's_density_of_states": 0.832, "work_function_eV": 4.64, "excess_energy_eV_per_atom": 0.883, "excess_energy_per_nominal_surface_J_m2": 2.96, "moments_in_the_atoms'_spheres_muB": {"least": 1.59, "most": 1.78, "sum": 24.0}}, "r²SCAN": {"lengths_scaled_by": 1.0093, "ballistic_conductance_along": {"[2-1-10]": {"in_quanta_of_2e2_over_h": 10.8, "per_area_of_the_cross_section_per_fOhm_m2": 1.4, "the_bulk's_per_fOhm_m2": 1.06, "over_the_bulk's": 1.32, "quanta_with_the_chemical_potential_shifted_by_eV": {"-0.2": 9.82, "-0.1": 10.4, "+0.1": 10.4, "+0.2": 10.4}, "percent_in_the_up_spin": 46, "conductivity_over_the_bulk's_if_all_states_had_one_lifetime": 1.32}}, "density_of_states_at_the_chemical_potential_per_eV_and_atom_of_the_conductor": 0.828, "the_bulk's_density_of_states": 0.786, "work_function_eV": 4.49, "excess_energy_eV_per_atom": 0.802, "excess_energy_per_nominal_surface_J_m2": 2.65, "moments_in_the_atoms'_spheres_muB": {"least": 1.8, "most": 1.97, "sum": 26.5}}, "RPBE": {"lengths_scaled_by": 1.0247, "ballistic_conductance_along": {"[2-1-10]": {"in_quanta_of_2e2_over_h": 10.6, "per_area_of_the_cross_section_per_fOhm_m2": 1.33, "the_bulk's_per_fOhm_m2": 1.07, "over_the_bulk's": 1.25, "quanta_with_the_chemical_potential_shifted_by_eV": {"-0.2": 10.8, "-0.1": 10.5, "+0.1": 10.6, "+0.2": 10.7}, "percent_in_the_up_spin": 42, "conductivity_over_the_bulk's_if_all_states_had_one_lifetime": 1.26}}, "density_of_states_at_the_chemical_potential_per_eV_and_atom_of_the_conductor": 1.13, "the_bulk's_density_of_states": 0.903, "work_function_eV": 4.31, "excess_energy_eV_per_atom": 0.692, "excess_energy_per_nominal_surface_J_m2": 2.21, "moments_in_the_atoms'_spheres_muB": {"least": 1.66, "most": 1.84, "sum": 24.82}}}, "agreement_on_the_conductance_per_area": {"[2-1-10]": {"range_across_methods_as_percent_of_their_mean": 7, "it_is": "above the bulk's in every method"}}, "inside_the_wire": {"about": "In PBEsol. The shares of the conductance along [2-1-10] weigh each state by its projections on the atoms' spheres, which favour d orbitals.", "a_bond_joins_atoms_of_the_ideal_cut_within_A": 2.92, "percent_of_the_bulk's_bonds_lost": 25, "mean_change_in_a_bond's_length_percent": -1.5, "widest_distance_across_between_nuclei_A": 7.9, "percent_of_atoms_that_lost_a_bond": 71, "percent_of_the_conductance_on_those": 75}, "structure_in_PBEsol": {"repeat_A": [[2.454, 0.0, 0.0]], "currents'_directions": {"[2-1-10]": [1.0, 0.0, 0.0]}, "atoms_A": [["Co", 1.227, 4.087, 9.323], ["Co", 1.227, 5.513, 7.304], ["Co", 0.0, 3.392, 7.324], ["Co", 0.0, 6.208, 9.303], ["Co", 0.0, 2.01, 9.295], ["Co", 0.0, 7.59, 7.333], ["Co", 1.227, 5.49, 11.237], ["Co", 1.227, 4.11, 5.391], ["Co", 0.0, 3.413, 11.203], ["Co", 0.0, 6.187, 5.424], ["Co", 1.227, 1.352, 7.351], ["Co", 1.227, 8.248, 9.276], ["Co", 0.0, 7.546, 11.186], ["Co", 0.0, 2.054, 5.441]], "their_moments_muB": [1.58, 1.58, 1.66, 1.66, 1.77, 1.77, 1.7, 1.7, 1.78, 1.78, 1.7, 1.7, 1.76, 1.76]}, "run_times": ["PBEsol relaxation of a bulk crystal, in VASP, 2 runs (2 atoms): 19 to 57 s each on 16 vCPUs (AMD EPYC).", "PBEsol bands of a bulk crystal, in VASP (2 atoms): 169 s on 16 vCPUs (AMD EPYC).", "r²SCAN relaxation of a bulk crystal, in VASP, 2 runs (2 atoms): 47 to 175 s each on 16 vCPUs (AMD EPYC).", "r²SCAN bands of a bulk crystal, in VASP (2 atoms): 511 s on 16 vCPUs (AMD EPYC).", "RPBE relaxation of a bulk crystal, in VASP, 2 runs (2 atoms): 31 to 58 s each on 16 vCPUs (AMD EPYC).", "RPBE bands of a bulk crystal, in VASP (2 atoms): 154 s on 16 vCPUs (AMD EPYC).", "PBEsol relaxation of a wire, in VASP, 3 runs (14 atoms): 239 to 824 s each on 16 vCPUs (AMD EPYC).", "PBEsol single point of a wire, in VASP, 5 runs (14 atoms): 231 to 550 s each on 16 vCPUs (AMD EPYC, Intel Xeon).", "PBEsol bands of a wire, in VASP (14 atoms): 1,180 s on 16 vCPUs (AMD EPYC).", "PBEsol single point of a bulk crystal, in VASP (2 atoms): 246 s on 16 vCPUs (AMD EPYC).", "r²SCAN bands of a wire, in VASP (14 atoms): 5,360 s on 16 vCPUs (Intel Xeon).", "r²SCAN single point of a wire, in VASP (14 atoms): 1,386 s on 16 vCPUs (Intel Xeon).", "r²SCAN single point of a bulk crystal, in VASP (2 atoms): 517 s on 16 vCPUs (AMD EPYC).", "RPBE bands of a wire, in VASP (14 atoms): 1,580 s on 16 vCPUs (AMD EPYC).", "RPBE single point of a wire, in VASP (14 atoms): 443 s on 16 vCPUs (AMD EPYC).", "RPBE single point of a bulk crystal, in VASP (2 atoms): 215 s on 16 vCPUs (Intel Xeon)."]}